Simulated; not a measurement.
{"material": "amorphous Mg₂Pr₂O₅ on GaN", "family": "amorphous insulators on GaN and silicon carbide", "design": {"channel": "GaN", "host": "Pr", "guest": "Mg", "share": 0.5, "nitrogen": 0}, "what": "one cell of amorphous Mg₂Pr₂O₅", "formula": "Mg24Pr24O60", "method": "Quenched from the melt with the learned potential PET-MAD, which also gave the vibrations, and relaxed with its cell in r²SCAN (our DFT code). The gap with vibrations is from one snapshot, so its difference from the gap at rest is noisy. A gap is at Γ. It passes over one filled level for every 20 anions, and up to as many empty ones that are spread over fewer than ten atoms. The optical permittivity is from r²SCAN in VASP.", "check_against_measurements": {"summary": "Barriers for holes were compared with 18 photoemission values from three groups, mostly of simple oxides on GaN. A change of insulator within one group's values was 0.63 eV off, against 1.03 eV for predicting no change, but among the metal oxides alone it was hardly better than predicting no change. Barriers for electrons failed the same check (1.6 eV off, no better than no change), and oxynitrides, the interface's own dipole and the other properties are unchecked.", "properties": {"barrier for holes": {"bar": "missed, with an error in a change of 0.63 eV, where 0.5 was allowed and predicting no change gives 1.03", "least_change_taken_as_resolved": "0.65 eV"}}, "failed": {"barrier for electrons": "an error in a change of 1.63 eV, against a bar of 0.50 and 1.60 for predicting no change"}}, "known_limit": "Against 12 measured cases on GaN and SiC, ten of this method's conduction edges were within about 0.8 eV, as often high as low. MgO's was about 3 eV too low, and that of an oxide of Al and Ti 1.5 eV too high. So a change in the barrier for electrons between insulators was no better than predicting none. Where our DFT code holds a lanthanide's 4f shell in the core, it uses pslibrary's PAW files with an added f projector. That projector was set by agreement with VASP, so a repeat in VASP isn't wholly independent.", "caveats": ["The learned potential treated Pr as La. DFT has Pr with its 4f shell in the core, so the edges leave out any 4f levels.", "By our own rule, a cell is partly crystallised if its cations' strongest Bragg peak is over half a perfect crystal's. Glassy ones have 0.15 to 0.4 of it, and some lie between.", "The hybrid's gaps of these glasses can miss those of real films by about 2 eV either way. Silica's is 9.9 eV against a measured 8.9 (Afanas'ev and Stesmans, 2000), and MgO's barriers on GaN are 2.3 eV for holes and 0.1 for electrons, against a measured 1.2 and 2.8 (Supardan and colleagues, 2019)."], "quench_ps": 14.1, "partly_crystallised": false, "density_g_cm3": 5.3, "optical_permittivity_zz": 3.823, "gap_ev": {"r2scan": 3.873, "hse06": 4.78, "dielectric_dependent_pbe0": 5.612, "dielectric_dependent_pbe0_with_vibrations": 5.381}, "cations": {"Mg": {"anions_around": 4.542, "median_bond_angstrom": 2.012}, "Pr": {"anions_around": 6.75, "median_bond_angstrom": 2.464}}, "largest_force_left_ev_angstrom": 0.043, "structure_from_learned_potential": {"lattice_angstrom": [[11.634, 0.0, 0.0], [0.0, 11.634, 0.0], [0.0, 0.0, 11.634]], "sites_fractional": [["Pr", 0.5176, 0.6156, 0.8089], ["Mg", 0.3454, 0.3958, 0.2949], ["Pr", 0.9621, 0.606, 0.0862], ["O", 0.8923, 0.6416, 0.685], ["Mg", 0.4786, 0.4812, 0.5502], ["O", 0.3849, 0.5152, 0.4104], ["Mg", 0.7509, 0.3074, 0.2682], ["Pr", 0.0793, 0.6321, 0.8004], ["O", 0.1081, 0.9808, 0.0933], ["O", 0.5954, 0.6314, 0.2455], ["O", 0.4175, 0.4195, 0.1404], ["Pr", 0.5995, 0.9394, 0.7392], ["O", 0.0639, 0.1797, 0.4326], ["O", 0.3173, 0.943, 0.9883], ["O", 0.7364, 0.2457, 0.6187], ["O", 0.1494, 0.4587, 0.7233], ["Pr", 0.1532, 0.8254, 0.2395], ["Pr", 0.79, 0.0768, 0.4937], ["Mg", 0.3202, 0.4161, 0.7392], ["Pr", 0.6134, 0.3301, 0.7807], ["Mg", 0.4548, 0.6527, 0.336], ["Mg", 0.2457, 0.5116, 0.5244], ["O", 0.6014, 0.067, 0.0696], ["O", 0.4385, 0.9937, 0.2216], ["Pr", 0.0578, 0.293, 0.6182], ["O", 0.1952, 0.3003, 0.2581], ["O", 0.2116, 0.0152, 0.3009], ["Mg", 0.2418, 0.212, 0.3964], ["Mg", 0.1046, 0.3714, 0.8727], ["O", 0.2086, 0.0228, 0.7179], ["O", 0.0658, 0.2487, 0.0376], ["O", 0.8472, 0.0992, 0.0715], ["O", 0.5385, 0.9007, 0.9224], ["O", 0.1022, 0.5885, 0.4815], ["O", 0.5087, 0.7452, 0.4715], ["Pr", 0.872, 0.3179, 0.0211], ["O", 0.446, 0.3291, 0.6273], ["Mg", 0.1248, 0.7467, 0.5112], ["O", 0.7285, 0.8842, 0.1776], ["Mg", 0.8533, 0.1591, 0.7582], ["Pr", 0.0267, 0.1293, 0.2258], ["O", 0.8995, 0.7272, 0.9164], ["O", 0.9155, 0.2985, 0.2384], ["Pr", 0.1132, 0.0073, 0.5179], ["O", 0.2369, 0.7558, 0.8466], ["Pr", 0.3632, 0.1417, 0.688], ["Mg", 0.7143, 0.0995, 0.9529], ["O", 0.6796, 0.5197, 0.8875], ["O", 0.0337, 0.9315, 0.8778], ["O", 0.3541, 0.1709, 0.0375], ["O", 0.0819, 0.796, 0.6633], ["Mg", 0.3903, 0.7288, 0.5864], ["Pr", 0.1308, 0.1074, 0.9002], ["O", 0.6856, 0.4, 0.393], ["O", 0.6702, 0.1609, 0.3178], ["O", 0.957, 0.7865, 0.1833], ["O", 0.1127, 0.5127, 0.1892], ["O", 0.2566, 0.265, 0.8106], ["O", 0.0404, 0.8453, 0.4093], ["O", 0.4258, 0.8182, 0.7239], ["Pr", 0.6873, 0.6967, 0.5615], ["Mg", 0.7275, 0.548, 0.3147], ["Pr", 0.4046, 0.9521, 0.4119], ["O", 0.1412, 0.7216, 0.0583], ["Mg", 0.7596, 0.4011, 0.545], ["Mg", 0.9438, 0.5785, 0.5409], ["Mg", 0.7959, 0.6284, 0.8252], ["O", 0.5466, 0.0498, 0.5469], ["O", 0.7998, 0.5156, 0.1655], ["O", 0.6707, 0.3196, 0.118], ["O", 0.7756, 0.8828, 0.5476], ["O", 0.0006, 0.2398, 0.8065], ["O", 0.9257, 0.4124, 0.5319], ["Mg", 0.7377, 0.0541, 0.198], ["Pr", 0.5057, 0.2083, 0.172], ["Mg", 0.1665, 0.8584, 0.9654], ["Pr", 0.0464, 0.4125, 0.3506], ["O", 0.6784, 0.7408, 0.7552], ["O", 0.8715, 0.0248, 0.32], ["O", 0.5235, 0.1257, 0.8178], ["Pr", 0.2945, 0.5991, 0.0784], ["O", 0.9373, 0.0681, 0.6297], ["O", 0.7812, 0.0053, 0.8254], ["O", 0.41, 0.2498, 0.348], ["O", 0.7584, 0.2414, 0.8762], ["O", 0.224, 0.4366, 0.9779], ["Mg", 0.1557, 0.3661, 0.1125], ["Mg", 0.4594, 0.0516, 0.9597], ["Mg", 0.3894, 0.8208, 0.895], ["Pr", 0.9068, 0.8689, 0.7251], ["O", 0.2993, 0.0959, 0.5062], ["O", 0.8235, 0.6296, 0.428], ["O", 0.6328, 0.4998, 0.6224], ["O", 0.3445, 0.7347, 0.2367], ["O", 0.9797, 0.4805, 0.9264], ["O", 0.2701, 0.8302, 0.5282], ["Mg", 0.3484, 0.3251, 0.9593], ["Mg", 0.2378, 0.8567, 0.7091], ["O", 0.4482, 0.4253, 0.8605], ["O", 0.2014, 0.3558, 0.4919], ["Mg", 0.288, 0.0327, 0.1365], ["Pr", 0.6055, 0.5056, 0.0844], ["Pr", 0.5535, 0.2351, 0.4736], ["Pr", 0.9015, 0.9046, 0.0278], ["Pr", 0.8473, 0.8226, 0.3351], ["Pr", 0.5428, 0.8491, 0.1205], ["O", 0.3661, 0.5677, 0.645], ["O", 0.4608, 0.6811, 0.9866]]}, "structure_after_r2scan": {"lattice_angstrom": [[11.554, -0.054, -0.295], [-0.054, 11.521, 0.292], [-0.295, 0.292, 11.607]], "sites_fractional": [["Pr", 0.5146, 0.6161, 0.8055], ["Mg", 0.3512, 0.3941, 0.2846], ["Pr", 0.9516, 0.6036, 0.0944], ["O", 0.8888, 0.6418, 0.6879], ["Mg", 0.48, 0.4768, 0.5488], ["O", 0.3849, 0.5112, 0.4024], ["Mg", 0.7547, 0.3224, 0.2644], ["Pr", 0.0692, 0.6378, 0.8226], ["O", 0.114, 0.9811, 0.0922], ["O", 0.5903, 0.6443, 0.2434], ["O", 0.4115, 0.4193, 0.1271], ["Pr", 0.5962, 0.9397, 0.7361], ["O", 0.0698, 0.1827, 0.4309], ["O", 0.3278, 0.9349, 0.9976], ["O", 0.739, 0.2402, 0.6168], ["O", 0.1138, 0.4759, 0.7249], ["Pr", 0.1527, 0.8222, 0.2435], ["Pr", 0.799, 0.0745, 0.4857], ["Mg", 0.283, 0.4426, 0.7588], ["Pr", 0.6068, 0.3341, 0.7771], ["Mg", 0.4527, 0.6558, 0.3344], ["Mg", 0.2507, 0.5095, 0.5098], ["O", 0.6017, 0.0693, 0.0692], ["O", 0.4471, 0.9936, 0.2273], ["Pr", 0.0554, 0.281, 0.6227], ["O", 0.1955, 0.304, 0.2593], ["O", 0.217, 0.0128, 0.3024], ["Mg", 0.2501, 0.2148, 0.4025], ["Mg", 0.0791, 0.3734, 0.8731], ["O", 0.2158, 0.0203, 0.7264], ["O", 0.0669, 0.2531, 0.0344], ["O", 0.8526, 0.0957, 0.067], ["O", 0.5459, 0.9049, 0.9252], ["O", 0.1031, 0.5862, 0.4717], ["O", 0.5056, 0.7441, 0.4728], ["Pr", 0.8607, 0.3111, 0.0181], ["O", 0.4721, 0.3189, 0.6131], ["Mg", 0.1244, 0.7411, 0.5195], ["O", 0.7341, 0.8848, 0.1793], ["Mg", 0.8415, 0.1589, 0.753], ["Pr", 0.0357, 0.1306, 0.2241], ["O", 0.8946, 0.7288, 0.9173], ["O", 0.9183, 0.2999, 0.2317], ["Pr", 0.1214, 0.0024, 0.5194], ["O", 0.247, 0.7455, 0.8634], ["Pr", 0.3508, 0.1692, 0.6899], ["Mg", 0.7098, 0.0866, 0.9478], ["O", 0.6751, 0.5158, 0.8944], ["O", 0.0367, 0.933, 0.8759], ["O", 0.3516, 0.1722, 0.0298], ["O", 0.0855, 0.7934, 0.6687], ["Mg", 0.3893, 0.7277, 0.5853], ["Pr", 0.1297, 0.1129, 0.9002], ["O", 0.6797, 0.3995, 0.3926], ["O", 0.6804, 0.1644, 0.3131], ["O", 0.9578, 0.7794, 0.187], ["O", 0.1127, 0.5159, 0.1882], ["O", 0.2284, 0.2761, 0.7962], ["O", 0.0468, 0.8456, 0.4099], ["O", 0.4257, 0.8082, 0.7281], ["Pr", 0.6934, 0.698, 0.5626], ["Mg", 0.7206, 0.5548, 0.3217], ["Pr", 0.4093, 0.9541, 0.4174], ["O", 0.1249, 0.7236, 0.0519], ["Mg", 0.7603, 0.4003, 0.5454], ["Mg", 0.954, 0.568, 0.5547], ["Mg", 0.7941, 0.6217, 0.8283], ["O", 0.5715, 0.0309, 0.5352], ["O", 0.7924, 0.5139, 0.1819], ["O", 0.6668, 0.3221, 0.1111], ["O", 0.7923, 0.879, 0.5388], ["O", 0.9865, 0.238, 0.8083], ["O", 0.9269, 0.4047, 0.5259], ["Mg", 0.7465, 0.0568, 0.196], ["Pr", 0.5112, 0.2047, 0.1722], ["Mg", 0.1727, 0.8613, 0.9651], ["Pr", 0.0484, 0.4049, 0.3525], ["O", 0.6762, 0.7416, 0.7519], ["O", 0.8828, 0.0256, 0.3189], ["O", 0.5151, 0.1256, 0.8074], ["Pr", 0.2892, 0.6148, 0.0683], ["O", 0.9485, 0.0704, 0.6298], ["O", 0.7795, 0.9991, 0.8214], ["O", 0.4142, 0.245, 0.3408], ["O", 0.75, 0.2333, 0.872], ["O", 0.2141, 0.4512, 0.9628], ["Mg", 0.1502, 0.3761, 0.1087], ["Mg", 0.4592, 0.0541, 0.9562], ["Mg", 0.4003, 0.8199, 0.9005], ["Pr", 0.9066, 0.869, 0.7249], ["O", 0.3107, 0.0935, 0.5128], ["O", 0.8228, 0.629, 0.4361], ["O", 0.6366, 0.5017, 0.6264], ["O", 0.3386, 0.7353, 0.2285], ["O", 0.9595, 0.4811, 0.934], ["O", 0.2691, 0.8313, 0.5281], ["Mg", 0.3481, 0.3414, 0.9732], ["Mg", 0.2439, 0.8517, 0.7167], ["O", 0.4374, 0.4227, 0.8517], ["O", 0.2119, 0.3474, 0.5119], ["Mg", 0.2943, 0.0291, 0.1382], ["Pr", 0.6006, 0.5127, 0.085], ["Pr", 0.5639, 0.2264, 0.4726], ["Pr", 0.9104, 0.9038, 0.0275], ["Pr", 0.8553, 0.8207, 0.3395], ["Pr", 0.5455, 0.8511, 0.1274], ["O", 0.3625, 0.5628, 0.64], ["O", 0.4703, 0.6742, 0.9882]]}, "run_times": ["r²SCAN and HSE06 on the channel's crystal in our DFT code (4 atoms): 11 s on 16 vCPUs (Intel Xeon).", "melt, quench and vibrations of the glass with PET-MAD, 6 runs (108 atoms): 841 to 1,004 s each on 4 vCPUs (Intel Xeon).", "r²SCAN relaxation of the glass in our DFT code, 6 runs (108 atoms): 137 to 1,464 s each on 16 vCPUs (AMD EPYC, Intel Xeon).", "levels of the glass in our DFT code, once with HSE06 and twice with dielectric-dependent PBE0, 6 runs (108 atoms): 282 to 1,010 s each on 16 vCPUs (AMD EPYC, Intel Xeon).", "melt and quench of the insulator on the channel with PET-MAD, 10 runs (285 atoms): 1,352 to 2,229 s each on 16 vCPUs (AMD EPYC).", "r²SCAN relaxation of the stack in our DFT code, 10 runs (375 atoms): 516 to 1,928 s each on 16 vCPUs (AMD EPYC, Intel Xeon)."]}